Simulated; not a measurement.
{"formula": "CdZnO2", "space_group": "Pna2_1", "property": "surface energy and band edges", "of": {"face": "(0 1 0)", "termination": "O, with CdZn at 0.12 Å beneath it as cut"}, "method": {"name": "r²SCAN on a slab, with HSE06 for the band edges that are marked so", "program": "dft", "known_error": "In our tests on ten faces, ionisation energies were on average 0.4 eV off in HSE06 and 0.8 in r²SCAN, and up to 1.1 and 1.7 too low (MgO), and seven faces' affinities 0.3 and 0.4 eV off on average, and up to 0.9 and 1.2; the surface energy is untested."}, "notes": ["The cut breaks 6.2 Cd–O (2.19 Å) and 6.2 Zn–O (1.97 Å) bonds per nm², for the two new faces together.", "The slab is bare and stoichiometric. A learned potential (PET-OMat) chose its cut and starting positions, from which r²SCAN relaxed it, with its middle held. A reconstruction may have been missed.", "The remaining notes are on the crystal's structure and ground state.", "The gap of an oxide of Zn, Cd, In or tetravalent Sn in r²SCAN is often half the real one."], "caution": "The crystal's structure or ground state is in some doubt; see the notes after the results.", "values": {"surface_energy_J_per_m2": 1.03, "ionisation_energy_eV": 5.96, "electron_affinity_eV": 5.48, "ionisation_energy_hse06_eV": 6.71, "electron_affinity_hse06_eV": 5.1, "gap_at_face_eV": 0.48, "tensile_surface_stress_averaged_over_directions_N_per_m": -0.5, "outer_atoms_move_out_from_slab_middle_A": {"O": -0.01}}, "structure": {"cell": {"a": 5.896, "b": 6.891, "c": 5.452}, "sites": [["Cd", "4a", 0.0898, 0.1229, 0], ["Zn", "4a", 0.0765, 0.6266, 0.0028], ["O", "4a", 0.0614, 0.6076, 0.3634], ["O", "4a", 0.1004, 0.1423, 0.4069]], "relaxed_in": "r²SCAN", "starting_structure": "a calculated one from the Alexandria database", "slab": {"atoms": 48, "thickness_A": 20.7, "surface_cell": {"a": 5.45, "b": 5.9, "gamma": 90.0}}}, "ground_state": {"method": "r²SCAN", "program": "dft", "energy_above_hull_meV_per_atom": 41, "magnetic_order": "none"}, "notes_on_the_results": {"notes": ["The remaining notes are on the crystal's structure and ground state.", "Learned potentials relaxed some other structures of this formula and put them higher, and DFT didn't calculate them, so one may still be lower."]}, "run_times": {"this_property": ["The learned potential PET-OMat, first guess at the structure, which DFT may not use (16 atoms): 6 s on 4 vCPUs (AMD EPYC).", "The learned potential PET-OMat, screening and relaxations of candidate slabs, 3 runs (at most 128 atoms): from 63 s (1 face) to 11 min (13 faces) on 16 vCPUs (AMD EPYC), summing to 14 min.", "r²SCAN relaxation in a fixed cell, 8 runs (cell with vacuum): from 21 s (32 atoms, 20 k-points, 3 steps) to 2.3 min (80 atoms, 15 k-points, 6 steps) on 16 vCPUs (AMD EPYC), summing to 7.2 min.", "r²SCAN single point, 12 runs (cell with vacuum): from 15 s (48 atoms, 6 k-points) to 2.0 min (80 atoms, 24 k-points) on 16 vCPUs (AMD EPYC), summing to 11 min.", "r²SCAN single point, 5 runs: from 27 s (16 atoms, 150 k-points) to 32 s (16 atoms, 192 k-points) on 4 vCPUs (AMD EPYC), summing to 2.5 min.", "r²SCAN single point with band energies, 4 runs (cell with vacuum): from 73 s (48 atoms, 30 k-points, bands at 29 k-points) to 3.1 min (80 atoms, 24 k-points, bands at 22 k-points) on 16 vCPUs (AMD EPYC), summing to 8.7 min.", "r²SCAN single point with band energies, 2 runs (16 atoms, bands at 1 k-point): 18 s (90 k-points) and 22 s (108 k-points) on 4 vCPUs (AMD EPYC).", "HSE06 single point, 5 runs: from 26 s (16 atoms, 90 k-points) to 95 s (48 atoms, 6 k-points, cell with vacuum) on 16 vCPUs (AMD EPYC), summing to 5.6 min.", "Together these used 13 vCPU-hours.", "These runs were for 4 cuts of its faces together."]}}